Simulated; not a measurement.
{"formula": "UNi4In", "space_group": "F-43m", "property": "plasma frequency and Fermi velocity", "method": {"name": "r²SCAN", "program": "The DFT code and BoltzTraP2 26.3.1", "known_error": "In our tests on 28 metals, its plasma frequencies missed the measured ones by 13% in the median and were mostly too high, most of all in the magnets Fe and FeSn, at 1.7 and 2.6 times the measured."}, "notes": ["BoltzTraP2 interpolated the bands from 735 irreducible k-points. The sums over the Fermi surface are at 300 K, without spin–orbit coupling. The plasma frequency is Drude's, unscreened. All electrons are taken to have one mean free path λ, which isn't calculated. Correlations that make electrons heavier are left out.", "In reality an actinide's 5f bands are much changed by spin–orbit coupling and by correlation, which are left out, so these figures are only a rough guide wherever those bands reach the Fermi level.", "These are the figures of the magnetic order that is given, and can change much with that order.", "The remaining notes are on the crystal's structure and ground state.", "A partly filled 5f shell has several states in r²SCAN, and a calculation can end in one that is up to 0.1 eV per atom above the lowest, with another gap and another ranking of the magnetic orders. In our tests, r²SCAN's volumes for metals with moments on uranium ran from 4% too small to 7% too large.", "DFT can miss strong correlation in the 5f bands of uranium, so the real states at the Fermi level may be quite different.", "r²SCAN can give a metal moments that are too large, or that the real one lacks, and can choose the wrong order."], "caution": "The crystal's structure or ground state is in some doubt; see the notes after the results.", "structure": {"cell": {"a": 7.005}, "sites": [["U", "4a", 0, 0, 0], ["Ni", "16e", 0.6238, 0.6238, 0.6238], ["In", "4c", 0.25, 0.25, 0.25]], "relaxed_in": "r²SCAN", "starting_structure": "a calculated one from the Materials Project"}, "values": {"plasma_frequency_eV": 2.05, "rms_fermi_velocity_1e5_m_per_s": 1.56, "resistivity_times_mean_free_path_1e-16_ohm_m2": 20.6}, "ground_state": {"method": "r²SCAN", "program": "dft", "energy_above_hull_meV_per_atom": 1, "magnetic_order": "antiferromagnetic", "kind_of_order_is_decided_in_this_method": false}, "notes_on_the_results": {"notes": ["On their own k-mesh, these sums have 0.95 states per eV and atom at the Fermi level.", "The remaining notes are on the crystal's structure and ground state.", "The ground state's moments on uranium are the spins alone, without the orbital moments that spin–orbit coupling brings. The real moments on uranium, and their order, may be quite different, and in many such metals they vanish.", "The magnetic order is undecided, since the lowest states are too close to rank with confidence.", "In its magnetic order, a distortion strains the crystal by up to 0.4%, which is averaged out in the structure that is given."]}, "run_times": {"this_property": ["r²SCAN single point with band energies, 8 runs (12 atoms, 512 k-points, spin-polarised): from 48 s (bands at 60 k-points) to 3.5 min (bands at 320 k-points) on 16 vCPUs (AMD EPYC), summing to 14 min.", "BoltzTraP2, band interpolation and Boltzmann transport, 4 runs (12 atoms, 18 bands): from 6 s (60 irreducible k-points) to 11 s (735 irreducible k-points) on 4 vCPUs (AMD EPYC), summing to 30 s.", "Together these used 3.9 vCPU-hours."]}}